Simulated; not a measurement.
{"material": "amorphous Ge₂₁Si₁₈S₆₁", "nominal_atomic_percent": {"Ge": 21.0, "S": 61.0, "Si": 18.0}, "how_its_cells_were_made": "A learned potential (a NEP) cooled 6 melts of about 100 atoms (starting temperature 1200 K) at 0.7 K/ps, under 0.3 GPa, and another, PET-MAD, annealed them. VASP, in r²SCAN+rVV10 without spin, then relaxed each glass's atoms and volume at 0 K. The melts were cooled under a load, which was chosen to bring six trial glasses near their measured densities. So fast a quench leaves more disorder than a real glass has, and the composition may really crystallise or unmix.", "cell": "Number 4 of 6. One cell's values scatter about the glass's.", "atoms_in_the_cell": {"Ge": 21, "S": 61, "Si": 18}, "structure": {"method": "A learned potential's quench, last relaxed in r²SCAN+rVV10 by our DFT code.", "cubic_cell_side_angstrom": 13.826, "positions_angstrom": {"Ge": [[2.26, 10.99, 4.41], [8.06, 1.57, 10.4], [6.84, 9.01, 11.54], [4.27, 9.61, 6.76], [4.12, 3.6, 10.83], [1.96, 4.73, 4.83], [10.87, 0.04, 12.41], [5.45, 6.67, 0.26], [10.58, 4.75, 3.14], [7.32, 13.58, 8.51], [6.61, 7.43, 9.34], [7.12, 2.96, 4.81], [6.68, 4.99, 8.74], [3.56, 6.33, 3.45], [7.67, 4.27, 1.35], [4.43, 1.26, 0.06], [9.77, 0.18, 2.12], [3.25, 4.76, 0.6], [10.4, 4.63, 8.84], [8.11, 3.93, 7.0], [8.66, 8.12, 0.47]], "S": [[12.36, 9.33, 1.06], [12.07, 11.88, 3.22], [10.63, 2.29, 12.22], [10.39, 7.13, 3.14], [4.72, 0.98, 2.25], [13.35, 8.54, 4.07], [11.55, 1.71, 1.7], [8.96, 1.52, 4.84], [11.62, 8.05, 8.94], [6.81, 7.67, 2.18], [5.08, 6.26, 5.24], [8.28, 8.11, 7.89], [1.87, 5.72, 6.85], [12.11, 0.22, 5.91], [4.4, 7.83, 8.23], [10.01, 4.75, 0.68], [3.23, 2.57, 4.95], [4.74, 4.41, 2.57], [3.15, 11.07, 8.01], [13.05, 13.44, 12.07], [3.81, 12.54, 4.87], [7.64, 10.28, 0.26], [0.8, 4.67, 12.42], [9.2, 9.2, 11.12], [8.19, 4.74, 3.62], [4.85, 10.75, 2.45], [12.66, 1.52, 9.08], [0.82, 0.37, 3.54], [0.02, 3.52, 4.95], [4.83, 3.36, 13.26], [4.04, 0.16, 9.73], [4.6, 4.31, 8.02], [6.54, 3.64, 10.56], [1.53, 10.83, 2.3], [9.24, 5.81, 10.33], [10.26, 13.11, 10.36], [2.81, 8.97, 5.22], [9.33, 2.57, 8.57], [1.46, 7.76, 13.16], [13.42, 12.23, 8.72], [13.29, 5.91, 1.6], [3.94, 6.01, 11.28], [12.51, 4.66, 9.5], [7.28, 6.91, 12.65], [6.09, 0.54, 6.71], [11.97, 6.92, 12.26], [2.56, 0.44, 13.0], [0.91, 7.11, 9.84], [6.5, 11.51, 9.25], [8.21, 1.9, 0.98], [0.53, 11.41, 5.75], [10.04, 5.12, 6.72], [7.3, 12.63, 3.86], [5.83, 13.75, 12.79], [6.23, 10.12, 5.86], [4.47, 8.75, 13.79], [1.85, 2.98, 1.64], [3.71, 11.22, 11.41], [9.82, 12.75, 0.07], [1.54, 0.89, 7.03], [8.93, 12.72, 7.13]], "Si": [[7.84, 13.74, 5.65], [12.66, 6.68, 10.23], [6.0, 9.42, 1.25], [13.33, 12.88, 4.61], [13.35, 10.21, 2.74], [1.18, 1.76, 5.12], [3.99, 13.29, 11.77], [5.59, 11.46, 4.31], [12.28, 7.66, 2.42], [3.96, 6.03, 7.0], [4.45, 11.89, 9.49], [12.36, 13.48, 10.07], [3.53, 2.66, 2.78], [9.57, 7.85, 9.57], [10.17, 2.63, 0.44], [13.42, 0.23, 7.6], [1.88, 6.36, 11.6], [13.7, 6.37, 13.39]]}}, "density": {"method": "The volume that VASP's r²SCAN+rVV10 gave after the learned potential's quench.", "known_error": "It was about 4% under the measured density in 32 chalcogenide glasses and films.", "g_per_cm3": 2.5}, "thermal_conductivity": {"method": "Calculated by the harmonic theory of Allen and Feldman, in r²SCAN+rVV10 without spin, by our plane-wave PAW DFT code. That relaxed the cell's atoms again at its volume, to 0.003 eV/Å, and found its force constants by perturbation theory, at 300 eV and Γ. They were interpolated to 4×4×4 wavevectors, with the long-ranged forces of the Born charges. A mode's diffusivity sums its couplings to the others by the heat flux, and we gave that sum's delta function a Gaussian's standard deviation of 0.71 meV, which is four spacings of the lower half of the modes. The modes have Bose–Einstein statistics, and the structure is frozen at every temperature. Anharmonicity, the long free paths of sound waves, any electrons' heat and a film's interfaces are left out.", "known_error": "It usually reads low, and it failed its check on changes. For about 35 chalcogenide glasses and films at room temperature, it gave a median of about 0.75 of the measured value, and 0.6 to 1.15 for eight in ten. Most bulk selenides read about 0.7, as did Ge₂Sb₂Te₅, the best-measured film, while one laboratory's films and two Te-rich glasses mostly read high. It followed the changes among bulk Ge–Ga–Se glasses, but among like tellurides it did worse than assuming none. Other temperatures are unchecked, and many such glasses soften or crystallise below 600 K.", "at_300_k_w_per_m_k": 0.203, "along_x_y_and_z_at_300_k_w_per_m_k": [0.166, 0.185, 0.258], "by_temperature_w_per_m_k": {"100 K": 0.158, "150 K": 0.179, "200 K": 0.191, "250 K": 0.198, "300 K": 0.203, "400 K": 0.208, "500 K": 0.211, "600 K": 0.213}}, "dielectric_response": {"method": "Perturbation theory in r²SCAN+rVV10 by our DFT code, on one shifted k-point, with the ions' part from the harmonic modes at Γ. One soft mode can dominate that part in a cell.", "known_error": "These weren't checked against measurements, and defect levels in a quenched cell's gap can inflate them. In 99 chalcogenide cells the electronic constant was a median 6% above that of a method in VASP, and the static one 9%.", "electronic_dielectric_constant": 4.93, "static_dielectric_constant": 8.24, "mean_born_charges_e": {"Ge": 2.08, "S": -1.46, "Si": 2.52}}, "run_times": ["r²SCAN+rVV10 relaxation, perturbation theory with a field and Allen–Feldman sums in our DFT code (100 atoms): 511 s on 16 vCPUs (AMD EPYC)."]}